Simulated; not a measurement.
{"material": "amorphous Si₇₂Zn₂₈ oxide", "family": "silicate glasses and oxynitrides", "design": {"base": "Si", "second": "Zn", "second_percent": 28, "third": null, "third_percent": 0, "fourth": null, "fourth_percent": 0, "nitrogen": 0}, "nominal_atomic_percent": {"O": 63.24, "Si": 26.47, "Zn": 10.29}, "method": "One cell of this glass, which learned potentials quenched from the melt and DFT then relaxed. One cell's values scatter about the glass's. Springs kept the hot anions from pairing. So fast a quench leaves more disorder than a real glass has, and the composition may really crystallise or unmix. VASP then calculated the cells in r²SCAN+rVV10 at one k-point, without spin. A cell counts as relaxed if no force is over 0.15 eV/Å. A learned potential proposes how the ions follow a strain or a field, and directions in which it slides are pinned. That can leave one cell's modulus a fifth too high. The moduli are Voigt's averages, an upper bound. Neighbours are counted within 1.32 times the cation's usual distance to its three nearest anions, and their means are over the cations. The mean bond length averages each kind of bond's median. The formation energy is from the elements' crystals and molecules, whose runs had their own cutoff and k-meshes, with no correction. The electrons' responses are plain r²SCAN's. The spectrum is of independent electrons on a finer mesh, with the empty bands raised by HSE06's shift. Tauc's line is fitted where α is 30,000 to 200,000 per cm, and no gap is given where it ends well below the cells' lowest transitions. The index is at 633 nm, from ε∞ in a finite field, with that spectrum's dispersion.", "check_against_measurements": {"summary": "Against measurements on dense films and bulk glasses of oxides and oxynitrides, this method's mean error, and its root-mean-square error in a change, were: density 1% low and 5% (45 cases); Young's modulus 18% low and 21% (29 cases); index 1% high and 3% (34 cases); dielectric constant κ 3% low and 37% (76 cases); Tauc gap 13% low and 23% (31 cases, and 1 with no value). Over amorphous materials of all sorts, they were 1% high and 2% for 50 bond lengths, and 1% high and 13% for 53 coordination numbers. No formation energy or thermal conductivity was compared.", "properties": {"density": {"bar": "met", "least_change_taken_as_resolved": "12%"}, "Young's modulus": {"bar": "missed, with an error in a change of 21% (23% among films), against a bar of 11% and 64% for predicting no change", "least_change_taken_as_resolved": "26%"}, "refractive index": {"bar": "missed, with an error in a change of 4.1% among films, against a bar of 3.5% and 19% for predicting no change", "least_change_taken_as_resolved": "7%"}, "dielectric constant κ": {"bar": "missed, with an error in a change of 37% (45% among films), against a bar of 15% and 90% for predicting no change", "least_change_taken_as_resolved": "57%"}, "Tauc gap": {"bar": "missed, with an error in a change of 23%, against a bar of 9% and 39% for predicting no change", "least_change_taken_as_resolved": "26%"}, "mean bond length": {"bar": "missed, with an error in a change of 2.7% among films, against a bar of 2% and 22% for predicting no change", "least_change_taken_as_resolved": "4%"}, "mean coordination number": {"bar": "missed, with an error in a change of 13% (15% among films), against a bar of 10% and 69% for predicting no change", "least_change_taken_as_resolved": "17%"}}}, "atoms_in_the_cell": {"O": 62, "Si": 26, "Zn": 10}, "density_g_per_cm3": 2.732, "youngs_modulus_gpa": 63.227, "mean_coordination": 3.972, "mean_bond_length_angstrom": 1.716, "formation_energy_ev_per_atom": -2.631, "static_dielectric_constant": 5.147, "refractive_index": 1.531, "tauc_gap_ev": 4.585, "bulk_modulus_gpa": 38.081, "shear_modulus_gpa": 25.843, "electronic_dielectric_constant": 2.311, "hse06_gap_between_levels_at_gamma_ev": 4.248, "failures": [], "structure_from_the_learned_potential": {"cubic_cell_side_angstrom": 11.365, "positions_angstrom": {"O": [[3.926, 9.33, 2.69], [10.302, 5.862, 9.983], [6.828, 2.532, 0.473], [11.111, 8.751, 5.524], [10.215, 4.328, 7.61], [2.358, 11.107, 1.884], [10.974, 3.872, 0.394], [5.117, 7.6, 4.212], [6.235, 5.92, 11.073], [7.071, 2.775, 4.865], [7.578, 3.064, 8.877], [6.505, 9.232, 2.506], [6.54, 5.519, 8.616], [0.935, 7.948, 0.239], [3.134, 1.937, 10.9], [9.524, 1.753, 7.604], [8.584, 4.722, 0.13], [8.477, 0.846, 9.922], [3.39, 9.611, 9.387], [10.419, 2.958, 5.431], [3.936, 8.07, 7.419], [0.646, 2.496, 7.63], [11.073, 3.93, 3.07], [2.748, 5.574, 7.919], [2.536, 3.212, 2.387], [5.053, 3.522, 9.686], [8.067, 7.346, 9.714], [6.736, 4.685, 1.88], [5.118, 0.965, 9.32], [3.617, 5.504, 3.43], [0.965, 10.112, 10.13], [5.465, 7.832, 9.558], [2.124, 9.768, 4.986], [7.246, 10.69, 0.329], [0.122, 1.641, 1.643], [4.207, 4.788, 1.022], [3.185, 2.513, 8.209], [2.047, 0.341, 8.421], [10.498, 5.582, 5.302], [1.794, 5.708, 1.549], [3.883, 3.338, 5.236], [6.148, 5.243, 4.46], [8.678, 4.447, 3.924], [3.944, 0.546, 3.805], [5.265, 7.065, 1.742], [10.36, 9.793, 0.479], [9.603, 6.852, 7.618], [7.62, 0.17, 2.851], [7.153, 0.741, 7.656], [10.491, 8.402, 9.597], [10.574, 6.28, 1.226], [2.124, 1.28, 5.909], [4.815, 0.529, 6.585], [8.075, 5.05, 6.276], [4.166, 6.017, 5.941], [0.762, 7.779, 2.855], [5.182, 11.348, 1.578], [1.849, 7.345, 6.039], [5.653, 3.603, 7.144], [1.389, 9.398, 7.587], [8.981, 2.85, 1.896], [5.67, 9.977, 8.167]], "Si": [[11.347, 9.053, 10.844], [4.742, 6.029, 4.463], [9.547, 5.51, 6.762], [7.736, 3.678, 1.034], [10.686, 2.984, 1.732], [5.654, 0.2, 7.914], [6.701, 10.715, 1.853], [1.238, 8.899, 6.063], [3.105, 6.754, 6.934], [10.116, 5.206, 0.072], [8.218, 1.607, 8.537], [4.615, 8.844, 8.651], [6.58, 6.682, 9.728], [9.6, 7.123, 9.238], [1.953, 10.179, 8.881], [5.597, 5.601, 1.123], [1.995, 1.63, 7.461], [5.225, 8.3, 2.77], [10.202, 4.178, 4.38], [0.71, 6.903, 1.461], [3.867, 11.011, 2.461], [4.015, 2.261, 9.646], [10.566, 2.844, 7.072], [7.388, 4.38, 4.943], [3.002, 4.743, 2.114], [6.216, 3.926, 8.592]], "Zn": [[3.336, 11.167, 5.511], [6.599, 0.978, 10.854], [9.084, 10.87, 11.134], [3.683, 4.152, 6.974], [1.741, 9.506, 3.027], [1.948, 1.633, 1.016], [2.864, 2.305, 4.097], [5.352, 2.248, 5.734], [11.342, 7.204, 4.522], [7.775, 1.877, 3.361]]}}, "structure_relaxed_by_dft": {"cubic_cell_side_angstrom": 11.303, "positions_angstrom": {"O": [[3.888, 9.266, 2.671], [10.266, 5.855, 9.904], [6.761, 2.505, 0.483], [11.001, 8.732, 5.517], [10.191, 4.336, 7.568], [2.334, 11.048, 1.863], [10.939, 3.844, 0.354], [5.087, 7.536, 4.186], [6.213, 5.843, 11.006], [7.053, 2.722, 4.836], [7.573, 3.074, 8.829], [6.468, 9.144, 2.471], [6.518, 5.517, 8.541], [0.953, 7.92, 0.216], [3.111, 1.941, 10.839], [9.502, 1.754, 7.556], [8.544, 4.679, 0.096], [8.5, 0.889, 9.916], [3.342, 9.545, 9.404], [10.406, 2.964, 5.39], [3.879, 8.04, 7.407], [0.678, 2.5, 7.593], [11.022, 3.921, 3.021], [2.722, 5.533, 7.924], [2.477, 3.173, 2.379], [5.048, 3.524, 9.627], [8.023, 7.331, 9.684], [6.713, 4.655, 1.884], [5.103, 0.965, 9.283], [3.561, 5.469, 3.411], [0.927, 10.147, 10.113], [5.404, 7.777, 9.554], [2.097, 9.703, 4.986], [7.215, 10.575, 0.277], [0.102, 1.594, 1.609], [4.181, 4.701, 1.017], [3.203, 2.503, 8.148], [2.087, 0.331, 8.348], [10.433, 5.583, 5.251], [1.779, 5.677, 1.518], [3.854, 3.341, 5.195], [6.092, 5.177, 4.441], [8.627, 4.419, 3.884], [3.94, 0.531, 3.78], [5.188, 7.0, 1.706], [10.315, 9.743, 0.568], [9.543, 6.859, 7.567], [7.602, 0.151, 2.78], [7.149, 0.716, 7.667], [10.422, 8.415, 9.569], [10.505, 6.255, 1.206], [2.124, 1.274, 5.844], [4.805, 0.518, 6.551], [8.04, 5.017, 6.24], [4.117, 5.996, 5.927], [0.746, 7.754, 2.829], [5.157, 11.258, 1.532], [1.792, 7.293, 6.04], [5.653, 3.578, 7.082], [1.342, 9.33, 7.596], [8.941, 2.827, 1.861], [5.622, 9.914, 8.159]], "Si": [[11.283, 9.044, 10.821], [4.692, 5.969, 4.451], [9.504, 5.508, 6.72], [7.693, 3.65, 1.015], [10.641, 2.961, 1.697], [5.642, 0.191, 7.885], [6.675, 10.619, 1.805], [1.191, 8.844, 6.064], [3.052, 6.717, 6.93], [10.072, 5.178, 0.043], [8.217, 1.612, 8.514], [4.564, 8.791, 8.649], [6.547, 6.65, 9.684], [9.552, 7.127, 9.187], [1.924, 10.135, 8.867], [5.558, 5.535, 1.111], [2.014, 1.625, 7.401], [5.177, 8.229, 2.742], [10.157, 4.173, 4.336], [0.705, 6.877, 1.436], [3.849, 10.942, 2.43], [4.009, 2.266, 9.596], [10.539, 2.851, 7.031], [7.346, 4.335, 4.918], [2.964, 4.697, 2.094], [6.21, 3.922, 8.53]], "Zn": [[3.345, 11.069, 5.486], [6.568, 0.953, 10.795], [9.081, 10.855, 11.125], [3.672, 4.134, 6.945], [1.706, 9.474, 3.024], [1.928, 1.604, 0.991], [2.811, 2.284, 4.089], [5.315, 2.228, 5.675], [11.185, 7.22, 4.457], [7.769, 1.852, 3.319]]}}, "run_times": ["melt and quench on the learned potential PET-MAD-S 1.6 (with VASP's single points, to correct its pressure), 6 runs (98 to 100 atoms): 4,574 to 8,968 s each on 4 vCPUs (AMD EPYC, Intel Xeon).", "r²SCAN+rVV10 relaxation in VASP, 6 runs (98 to 100 atoms): 707 to 2,883 s each on 16 vCPUs (AMD EPYC, Intel Xeon).", "r²SCAN response to a field in VASP, 4 runs (98 atoms): 687 to 1,874 s each on 16 vCPUs (AMD EPYC, Intel Xeon).", "r²SCAN response to a field in VASP (again, by damped steps, as the Born charges had missed their sum rule) (98 atoms): 3,230 s on 16 vCPUs (AMD EPYC).", "r²SCAN+rVV10 force constants in VASP, 4 runs (98 atoms): 1,081 to 1,593 s each on 16 vCPUs (AMD EPYC, Intel Xeon).", "r²SCAN+rVV10 elastic constants in VASP, 6 runs (98 to 100 atoms): 1,708 to 3,886 s each on 16 vCPUs (AMD EPYC, Intel Xeon).", "HSE06 levels in VASP, 4 runs (98 atoms): 146 to 299 s each on 16 vCPUs (AMD EPYC).", "r²SCAN optical spectrum in VASP, 4 runs (98 atoms): 628 to 1,412 s each on 16 vCPUs (AMD EPYC)."]}